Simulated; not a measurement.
{"formula": "Co(SO4)F", "space_group": "P-1", "property": "electronic permittivity and Born charges", "method": {"name": "HSE06 perturbation theory, with the ions held, on the structure from r²SCAN+U (U = 2.3 eV on Co), in its magnetic order", "program": "dft", "known_error": "In our tests of HSE06 on 15 magnetic insulators, beside four in which it gave no value or didn't finish, the electronic permittivity was typically 6% from the measured one, and no crystal's mean error was much over 10%, except in two compounds of Eu, whose values were 20 and 51% too high."}, "notes": ["The indices and the reflectance, at normal incidence, hold well below the gap and above the vibrations, and the polarisability is by Clausius and Mossotti's relation. A single permittivity is a mean over directions, and the single index and the reflectance follow from the mean electronic permittivity. The principal indices are listed lowest first, and the birefringence is their spread.", "Tensors have x along a and y in the plane of a and b, and a Born tensor is that of the atom at its site's listed position, with a row for each direction of the field. An element's sites are numbered in the structure's order.", "The structure's stability wasn't tested in HSE06.", "The remaining notes are on the crystal's structure and ground state.", "In our tests on oxides, the gap in r²SCAN with a U missed measured ones by 0.5 eV on average, and was about as often too wide as too narrow.", "r²SCAN+U can choose the wrong magnetic order, or give one to a crystal that really has none."], "caution": "Some of these results are doubtful; see the notes after them.", "values": {"electronic_permittivity": 3.53, "refractive_index": 1.88, "principal_refractive_indices": [1.813, 1.887, 1.935], "birefringence": 0.121, "reflectance_below_the_gap": 0.093, "electronic_polarisability_Å3_per_formula_unit": 9.18, "electronic_permittivity_tensor": [[3.62, 0.16, -0.01], [0.16, 3.46, 0.14], [-0.01, 0.14, 3.51]], "born_charges_e": [{"site": "Co1", "mean": 4.09, "tensor": [[5.02, 0.05, 0.51], [0, 2.96, -0.07], [0.06, 0.63, 4.29]]}, {"site": "Co2", "mean": 4.02, "tensor": [[2.93, 0.23, 0.2], [0.16, 4.79, -0.43], [-0.44, 0.1, 4.33]]}, {"site": "S", "mean": 4.81, "tensor": [[5.01, 0.49, -0.93], [0.59, 4.64, 1.23], [0.62, -0.61, 4.78]]}, {"site": "O1", "mean": -1.91, "tensor": [[-1.04, 0.1, 0.12], [0.08, -2.92, -1.47], [-0.02, -1.04, -1.78]]}, {"site": "O2", "mean": -1.91, "tensor": [[-2.77, -0.5, -0.97], [-0.57, -1.2, -0.44], [-1.26, -0.3, -1.74]]}, {"site": "O3", "mean": -1.92, "tensor": [[-2.94, 0.33, 1.5], [0.35, -1.07, -0.36], [0.96, -0.13, -1.77]]}, {"site": "O4", "mean": -1.8, "tensor": [[-1.34, -0.68, 0.47], [-0.64, -2.39, 0.73], [0.38, 1.16, -1.67]]}, {"site": "F", "mean": -1.32, "tensor": [[-0.89, 0.11, -0.55], [0.11, -0.93, 0.57], [-0.5, 0.55, -2.14]]}]}, "structure": {"cell": {"a": 5.144, "b": 5.161, "c": 7.474, "alpha": 66.29, "beta": 67.67, "gamma": 81.61}, "sites": [["Co", "1a", 0, 0, 0], ["Co", "1g", 0, 0.5, 0.5], ["S", "2i", 0.3328, 0.0806, 0.2503], ["O", "2i", 0.2647, 0.2184, 0.4002], ["O", "2i", 0.1299, 0.1756, 0.1382], ["O", "2i", 0.3814, 0.8361, 0.9018], ["O", "2i", 0.3176, 0.7691, 0.3615], ["F", "2i", 0.0823, 0.3375, 0.749]], "relaxed_in": "r²SCAN+U (U = 2.3 eV on Co)", "starting_structure": "a calculated one from the Open Quantum Materials Database"}, "ground_state": {"method": "r²SCAN+U", "program": "dft", "energy_above_hull_meV_per_atom": 32, "magnetic_order": "antiferromagnetic", "kind_of_order_is_decided_in_this_method": false}, "notes_on_the_results": {"notes": ["Where the gap without exact exchange is narrow or closed, as it is here, HSE06's electronic permittivity can be far off.", "The remaining notes are on the crystal's structure and ground state.", "The crystal's relaxation moved far from the starting structure.", "The crystal's structure is within 0.1 Å of space group C2/c."]}, "run_times": {"this_property": ["HSE06 single point (28 atoms, 24 k-points, spin-polarised): 18 min on 16 vCPUs (AMD EPYC).", "HSE06 DFPT permittivity and Born charges with their ground state (28 atoms, 24 k-points, further k-points of its own for the field's response, spin-polarised): 6.8 min on 32 vCPUs (AMD EPYC).", "Together these used 8.6 vCPU-hours."]}}